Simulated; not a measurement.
{"step": "Si2H6* + Cl* → SiH3SiH2* + HCl*", "covered_by": "Cl*, 8 in the cell, or 7.2 a nm²", "face": "Mo(321)", "about": "Part of a network of reactions for the thermal atomic layer deposition of Mo on itself. The slab was cut from the crystal at rev-vdW-DF2's lattice (a = 3.149 Å), and is 8.2 Å thick, with its lowest 45% of atoms held. It has narrow (110) terraces, between close-packed steps. In rev-vdW-DF2's tests of this slab with Cl, CO and an adatom, a finer k-mesh than the energies' moved an energy of adsorption by up to 0.02 eV (0.9%), a wider cell (where the site was the same) by 0.010 eV (0.5%), and more held layers by 0.007 eV (0.4%), where the percentages are of those energies' mean size.", "method": "Plane-wave PAW DFT in our DFT code. rev-vdW-DF2 made the structures and vibrations, from starts that learned potentials proposed, and r²SCAN+rVV10, optB88-vdW and RPBE are single points on those structures. optB88-vdW is close kin to rev-vdW-DF2, so their agreement shows little. RPBE has no dispersion, so it binds large fragments too weakly, to the slab and to each other. A star marks what is adsorbed. Energies are electronic, with no zero-point energy unless they say so. PET-MAD ran with D3 dispersion. The slab is Mo66, with its lowest 30 atoms held, in a cell of 1.11 nm² by 27.5 Å, with a dipole correction. Its k-mesh is 2×2 shifted for structures and 3×3 for energies, which are extrapolated from a Gaussian smearing of 0.2 eV. Each energy had a search for lower electronic states. rev-vdW-DF2's also tested for a magnet, and the other methods have spin only where it found one. In a bond or a structure the slab's atoms are marked (s) and the layer's (l), and z is from the slab's highest atom under the layer alone. Atoms count as bonded within 1.22 times the sum of their covalent radii plus 0.1 Å, and hollows of different stacking aren't told apart. Wavenumbers are with the slab held still, so by the reduced mass the stretch of a bond to one of its atoms is too low, by up to about half where that atom is much the lighter. The layer is held still too, so the stretch of a heavy atom's bond to one of its light atoms can be several times too low. The layer's copies are spectators, and whatever the equation names is added to them. Every structure has that same count, which stay whole on the slab but are arranged anew, and its energy is taken against the layer alone, as its own search arranged it, which needn't be the lowest way. What is added can squeeze the spectators into the rest of a small cell, which can cost more than on a wide face at this coverage. Only a metal atom that is added, bare or in a complex, may bond to spectators, and not if one of its ligands is their like. Any other bond to one counts as another species, and so as another step. Whether such a layer would form, or last at a process's temperature, isn't tested here. Each reactant and product is at its lowest found, in a cell of its own with the whole layer. But Si2H6* was sought by landing the free molecule, so a lower form may lie behind a barrier. A path may pass through such a form, and the values still count from the given one.", "the_layer_alone_in_rev-vdW-DF2": {"copies_by_their_bonds": {"Cl to 2 Mo": 5, "Cl to 3 Mo": 3}}, "search": "The learned potential PET-MAD began 36 scans and 80 guesses with the bonds half made, and refined the lowest.", "known_errors": ["Against 15 barriers of small molecules on Ru, Rh, Ir and NiAl, derived from measurements (three are those of functionals that match molecular beams, one of them RPBE), the mean absolute error was 0.41 eV (46% of the mean size) in rev-vdW-DF2, 0.50 (55%) in r²SCAN+rVV10, 0.35 (39%) in optB88-vdW and 0.16 (18%) in RPBE. On average rev-vdW-DF2 put the 7 from the gas 0.56 eV (77%) too low, the 5 splittings on the surface 0.29 eV (31%) too low and the 3 recombinations 0.28 eV (22%) too high. In rev-vdW-DF2, 29 differences between them of over 0.2 eV (0.87 on average) were 58% off, and 86% had the right sign. So rev-vdW-DF2 missed our pass mark (0.2 eV and 25%, with differences under 50% off and 85% right in sign). RPBE met it. Trends between faces are barely tested. No measured case had a halogen, a precursor or a large ligand, or was on Mo or a silicide.", "That check is of clean faces. Among spectators only two values were checked, water's binding among O on Ru and CO's barrier to burning among O on Rh (with 0.44 of a layer, against the measured 0.5), and the mean absolute error was 0.18 eV (20% of the mean size) in rev-vdW-DF2, 0.33 (37%) in r²SCAN+rVV10, 0.18 (21%) in optB88-vdW and 0.27 (30%) in RPBE. These are too few for a pass.", "A lower arrangement may exist. A fragment that is no step's reactant has seldom had such a start.", "Of 161 random states and tops on covered faces, a search twice as long from another seed found one lower by over 0.1 eV for 29 (18%), by 1.12 eV at most, and only a higher one for 25. It found one for 1 of the 2 that had none.", "In 14 random cases with no spin in the narrower cells, VASP's r²SCAN+rVV10 gave the saddles' heights over their two ends within 0.008 eV of this program's on average (1.0% of their mean size), and 0.04 eV at worst."], "outcome": "Its barrier is unknown, which doesn't show that the step is slow. The search with the potential found no path from these reactants to these products. That may mean that the layer leaves it no room or reacts with it, or only that the search failed.", "reaction_energy_eV": {"covered": {"rev-vdW-DF2": 0.6, "r²SCAN+rVV10": 0.66, "optB88-vdW": 0.64, "RPBE": 0.25, "range": "0.41 eV, 76% of their mean size (0.06 eV without RPBE)", "signs": "agree"}, "clean": {"rev-vdW-DF2": 1.29, "r²SCAN+rVV10": 1.33, "optB88-vdW": 1.42, "RPBE": 1.37}}, "notes": ["HCl* is bound differently on the clean face (Cl to 2 Mo), so the two faces' values are of unlike states."], "doubts": ["Some of these results are doubtful; see the notes after them."], "notes_on_the_results": {"doubts": ["In rev-vdW-DF2 1 of 6 starts of Si2H6* didn't stay as they were. The lowest of those became SiH3SiH2* + H*, 0.35 eV below the given state, which may be short-lived.", "On PET-MAD 29 of 56 starts of Si2H6* broke up, so it may split where it reaches the slab, as most of those starts put it in a ready hole in the layer. Its state is only the lowest that stayed whole.", "In rev-vdW-DF2 2 of 3 starts of Si2H6* on the clean face didn't stay as they were. The lowest of those became 2 SiH* + 4 H*, 3.87 eV below the given state, which may be short-lived.", "On PET-MAD 40 of 40 starts of Si2H6* on the clean face broke up, so it may split as it lands. Its state is only the lowest that stayed whole.", "In rev-vdW-DF2 3 of 4 starts of HCl* on the clean face didn't stay as they were. The lowest of those became Cl* + H*, 2.75 eV below the given state, which may be short-lived.", "In rev-vdW-DF2 2 of 5 starts of SiH3SiH2* didn't stay as they were. The lowest of those became SiH3SiH* + H*, 0.55 eV below the given state, which may be short-lived.", "In rev-vdW-DF2 4 of 6 starts of SiH3SiH2* on the clean face didn't stay as they were. The lowest of those became 2 SiH2* + H*, 0.03 eV below the given state, which may be short-lived."]}, "run_times": ["a search for a fragment's layers with the learned potential PET-MAD (84 atoms): 1,745 s on 16 vCPUs (AMD EPYC).", "anneals by molecular dynamics, and relaxations with a learned potential, and not DFT (74 atoms): 164 s on one shared H100.", "relaxations with a learned potential, and not DFT (74 atoms): 1 s on one shared H100.", "rev-vdW-DF2 relaxation of a slab in our DFT code, 4 runs (74 atoms): 88 to 108 s each on 16 vCPUs (AMD EPYC).", "rev-vdW-DF2 single point on a slab in our DFT code, with a search for lower electronic states (74 atoms): 435 s on 16 vCPUs (AMD EPYC).", "a search for a fragment's poses with the learned potential PET-MAD (74 atoms): 221 s on 16 vCPUs (AMD EPYC).", "a search for a fragment's poses among spectators with the learned potential PET-MAD (82 atoms): 1,344 s on 16 vCPUs (Intel Xeon).", "a search for a step's saddles with the learned potential PET-MAD (83 atoms): 2,827 s on 16 vCPUs (Intel Xeon)."]}